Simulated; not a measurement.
{"formula": "Ba8Ca", "space_group": "I4/mmm", "property": "Bader charges", "method": {"name": "r²SCAN, with Bader's analysis of the density", "program": "our DFT code", "known_error": "In our tests on over 100 crystals, our DFT code's and VASP's mean charges of an element differed by 0.01 e in the median, and by about 0.3 e at most, in perchlorates, where our DFT code's match a calculation with all the electrons."}, "notes": ["Sites are numbered by element in the order of the structure's list, and are given only where an element's atoms differ by 0.05 e or more.", "A Bader charge is not an oxidation state: in a salt it's usually smaller, and in an alloy it also counts how the atoms share the space.", "Our own script averages the atoms' charges, and gives any maximum of the density on a bond between two like atoms of a non-metal or metalloid to those atoms."], "caution": "Some of these results are doubtful; see the notes after them.", "values": {"mean_charges_e": null}, "structure": {"cell": {"a": 13.39, "c": 6.421}, "sites": [["Ba", "8h", 0.3367, 0.3367, 0], ["Ba", "8i", 0.3283, 0, 0], ["Ca", "2a", 0, 0, 0]], "relaxed_in": "r²SCAN", "starting_structure": "a calculated one from the Alexandria database"}, "ground_state": {"method": "r²SCAN", "program": "our DFT code", "energy_above_hull_meV_per_atom": 14, "magnetic_order": "ferromagnetic", "kind_of_order_is_decided_in_this_method": false}, "notes_on_the_results": {"notes": ["A run for this analysis departs from the ground state's: a moment differs by 0.16 μB. So one of the two isn't converged, or they are in different states. For that reason its figures, which follow, don't count as the crystal's values.", "Bader charges, in e, as each element's mean: Ba +0.14 and Ca −1.15.", "Where an element's atoms differ, their charges by site are: Ba1 +0.06 and Ba2 +0.23.", "The atoms' regions have mean volumes, in Å³, of: Ba 61.7 and Ca 82.2.", "The remaining notes are on the crystal's structure and ground state.", "The magnetic order is undecided, since a rougher run with opposed spins, which are slight within the atomic spheres, ended near or below parallel spins and wasn't followed up. DFT often gives a metal weak moments that the real one lacks, so this one's may not be real."]}, "run_times": {"this_property": ["Our DFT code, r²SCAN single point with Bader charges, 2 runs (9 atoms, 160 k-points, spin-polarised): 89 to 97 s each on 16 vCPUs (AMD EPYC)."]}}